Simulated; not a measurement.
{"step": "(Cp)* → CHCHCHCHCH*", "covered_by": "CO*, 4 in the cell, or 4.0 a nm²", "abbreviations": {"Cp": "cyclopentadienyl, C5H5"}, "face": "Rh(111)", "about": "Part of a network of reactions for the thermal atomic layer deposition of Rh on itself. The slab was cut from the crystal at rev-vdW-DF2's lattice (a = 3.811 Å), and is 6.6 Å thick, with its lowest 50% of atoms held. In rev-vdW-DF2's tests of this slab with Cl, CO and an adatom, a finer k-mesh than the energies' moved an energy of adsorption by up to 0.01 eV (0.6%), a wider cell (where the site was the same) by 0.04 eV (2.1%), and more held layers by 0.06 eV (3.0%), where the percentages are of those energies' mean size. The clean slab has no moment in rev-vdW-DF2, but r²SCAN+rVV10 has a magnetic state that is 3 meV an atom lower, which isn't used.", "method": "Plane-wave PAW DFT in our DFT code. rev-vdW-DF2 made the structures and vibrations, from starts that learned potentials proposed, and r²SCAN+rVV10, optB88-vdW and RPBE are single points on those structures. optB88-vdW is close kin to rev-vdW-DF2, so their agreement shows little. RPBE has no dispersion, so it binds large fragments too weakly, to the slab and to each other. A star marks what is adsorbed. Energies are electronic, with no zero-point energy unless they say so. PET-MAD ran with D3 dispersion. The slab is Rh64, with its lowest 32 atoms held, in a cell of 1.01 nm² by 22.5 Å, with a dipole correction. Its k-mesh is 2×2 shifted for structures and 3×3 shifted for energies, which are extrapolated from a Gaussian smearing of 0.2 eV. Each energy had a search for lower electronic states. rev-vdW-DF2's also tested for a magnet, and the other methods have spin only where it found one. In a bond or a structure the slab's atoms are marked (s) and the layer's (l), and z is from the slab's highest atom under the layer alone. Atoms count as bonded within 1.22 times the sum of their covalent radii plus 0.1 Å, and hollows of different stacking aren't told apart. Wavenumbers are with the slab held still, so by the reduced mass the stretch of a bond to one of its atoms is too low, by up to about half where that atom is much the lighter. The layer is held still too, so the stretch of a heavy atom's bond to one of its light atoms can be several times too low. The layer's copies are spectators, and whatever the equation names is added to them. Every structure has that same count, which stay whole on the slab but are arranged anew, and its energy is taken against the layer alone, as its own search arranged it, which needn't be the lowest way. What is added can squeeze the spectators into the rest of a small cell, which can cost more than on a wide face at this coverage. Only a metal atom that is added, bare or in a complex, may bond to spectators, and not if one of its ligands is their like. Any other bond to one counts as another species, and so as another step. Whether such a layer would form, or last at a process's temperature, isn't tested here. Each reactant and product is at its lowest found, in a cell of its own with the whole layer.", "the_layer_alone_in_rev-vdW-DF2": {"copies_by_their_bonds": {"C to 3 Rh": 4}}, "search": "The learned potential PET-MAD began 18 scans and 40 guesses with the bonds half made, tried tops in 112 further arrangements of the spectators, and refined the lowest. DFT tried 3 of its lowest paths, and a lower one may exist. Moves between sites, of the spectators too, are taken to be faster than the step.", "known_errors": ["Against 15 barriers of small molecules on Ru, Rh, Ir and NiAl, derived from measurements (three are those of functionals that match molecular beams, one of them RPBE), the mean absolute error was 0.41 eV (46% of the mean size) in rev-vdW-DF2, 0.50 (55%) in r²SCAN+rVV10, 0.35 (39%) in optB88-vdW and 0.16 (18%) in RPBE. On average rev-vdW-DF2 put the 7 from the gas 0.56 eV (77%) too low, the 5 splittings on the surface 0.29 eV (31%) too low and the 3 recombinations 0.28 eV (22%) too high. In rev-vdW-DF2, 29 differences between them of over 0.2 eV (0.87 on average) were 58% off, and 86% had the right sign. So rev-vdW-DF2 missed our pass mark (0.2 eV and 25%, with differences under 50% off and 85% right in sign). RPBE met it. Trends between faces are barely tested. No measured case had a halogen, a precursor or a large ligand, or was on Mo or a silicide.", "That check is of clean faces. Among spectators only two values were checked, water's binding among O on Ru and CO's barrier to burning among O on Rh (with 0.44 of a layer, against the measured 0.5), and the mean absolute error was 0.18 eV (20% of the mean size) in rev-vdW-DF2, 0.33 (37%) in r²SCAN+rVV10, 0.18 (21%) in optB88-vdW and 0.27 (30%) in RPBE. These are too few for a pass.", "A lower arrangement may exist. A fragment that is no step's reactant has seldom had such a start.", "Of 161 random states and tops on covered faces, a search twice as long from another seed found one lower by over 0.1 eV for 29 (18%), by 1.12 eV at most, and only a higher one for 25. It found one for 1 of the 2 that had none.", "In 14 random cases with no spin in the narrower cells, VASP's r²SCAN+rVV10 gave the saddles' heights over their two ends within 0.008 eV of this program's on average (1.0% of their mean size), and 0.04 eV at worst."], "outcome": "The top is a saddle that was converged on DFT's forces, with a negative curvature along its mode. DFT relaxations from its two sides gave the structures before and after it. Those could stop at 0.05 eV/Å, so either may be a shelf and no true minimum.", "top_above_the_reactants_eV": {"covered": {"rev-vdW-DF2": 1.14, "r²SCAN+rVV10": 1.18, "optB88-vdW": 1.21, "RPBE": 1.23, "range": "0.09 eV, 8% of their mean size (0.07 eV without RPBE)"}, "clean": {"rev-vdW-DF2": 1.14, "r²SCAN+rVV10": 1.17, "optB88-vdW": 1.2, "RPBE": 1.23}}, "top_above_the_products_eV": {"covered": {"rev-vdW-DF2": 0.65, "r²SCAN+rVV10": 0.72, "optB88-vdW": 0.64, "RPBE": 0.62, "range": "0.10 eV, 15% of their mean size (0.08 eV without RPBE)"}, "clean": {"rev-vdW-DF2": 0.77, "r²SCAN+rVV10": 0.86, "optB88-vdW": 0.77, "RPBE": 0.76}}, "reaction_energy_eV": {"covered": {"rev-vdW-DF2": 0.49, "r²SCAN+rVV10": 0.45, "optB88-vdW": 0.57, "RPBE": 0.6, "range": "0.15 eV, 28% of their mean size (0.12 eV without RPBE)", "signs": "agree"}, "clean": {"rev-vdW-DF2": 0.36, "r²SCAN+rVV10": 0.31, "optB88-vdW": 0.44, "RPBE": 0.47}}, "rise_of_the_top_from_the_clean_face_eV": {"rev-vdW-DF2": -0.28, "r²SCAN+rVV10": -0.29, "optB88-vdW": -0.31, "RPBE": -0.06, "range": "0.25 eV, 106% of their mean size (0.03 eV without RPBE)", "signs": "agree"}, "rates": {"about": "By transition-state theory, at kT/h over the highest in free energy of the top and the two sides, with no tunnelling, diffusion or count of equivalent paths. Where two fragments meet, a constant is per site, and is to be multiplied by both coverages. The adsorbate's atoms vibrate harmonically on a rigid slab, with imaginary modes and those under 50 cm⁻¹ raised to that, which understates the entropy of what is loosely bound. They leave out the layer's own vibrations and the entropy of its arrangements.", "°C": [200, 300, 400], "forward": {"rev-vdW-DF2_zero_point_change_to_the_top_eV": -0.09, "rev-vdW-DF2_prefactor_over_the_top_at_300_°C_per_s": "6.8e+12", "log10_rate_constant_per_s": {"rev-vdW-DF2": [1.5, 3.6, 5.0], "r²SCAN+rVV10": [1.2, 3.3, 4.7], "optB88-vdW": [0.8, 3.0, 4.5], "RPBE": [0.7, 2.8, 4.4], "range": [0.8, 0.8, 0.6], "range_without_RPBE": [0.7, 0.6, 0.5]}}, "backward": {"rev-vdW-DF2_zero_point_change_to_the_top_eV": -0.01, "rev-vdW-DF2_prefactor_over_the_top_at_300_°C_per_s": "1.2e+13", "log10_rate_constant_per_s": {"rev-vdW-DF2": [6.2, 7.4, 8.3], "r²SCAN+rVV10": [5.4, 6.8, 7.7], "optB88-vdW": [6.3, 7.5, 8.3], "RPBE": [6.4, 7.6, 8.5], "range": [1.0, 0.8, 0.8], "range_without_RPBE": [0.9, 0.7, 0.6]}}}, "in_rev-vdW-DF2": {"apart": {"(Cp)*": "C to 1 Rh (×5)", "CHCHCHCHCH*": "C to 3 Rh; C to 1 Rh (×3); C to 2 Rh"}, "along_the_path": {"before": {"eV_against_the_top_on_the_structures_mesh": -1.14, "parting_C1–C3_Å": 1.44, "bonded": "C to 1 Rh (×5)"}, "top": {"eV_against_the_top_on_the_structures_mesh": 0.0, "parting_C1–C3_Å": 1.99, "bonded": "C to 2 Rh (×2); C to 1 Rh (×3)"}, "after": {"eV_against_the_top_on_the_structures_mesh": -0.64, "parting_C1–C3_Å": 2.74, "bonded": "C to 2 Rh; C to 3 Rh; C to 1 Rh (×3)"}}, "at_the_top": {"bonds_to_the_slab_Å": {"C1–Rh(s)": [2.08, 2.26], "C3–Rh(s)": [2.04, 2.37], "C5–Rh(s)": [2.13], "C7–Rh(s)": [2.19], "C9–Rh(s)": [2.21]}, "own_bonds_Å": {"C3–C5": 1.44, "C5–C7": 1.46, "C1–C9": 1.46, "C7–C9": 1.43}, "bader_charge_e": -0.11, "bader_charges_e": {"C1": -0.2, "C3": -0.2, "C5": -0.06, "C7": -0.07, "C9": -0.06}, "work_function_eV": {"the_layer_alone": 6.57, "with_it": 5.7}, "wavenumbers_cm-1": "497i 131 143 175 336 391 482 533 558 591 746 753 803 820 865 923 941 967 1040 1064 1131 1147 1289 1321 1358 2990 3026 3037 3057 3087", "to_the_nearest_spectators_Å": ["H6–O(l) 2.76", "H6–O(l) 2.93", "C1–C(l) 3.13"], "structure_Å": "C1 0.00 0.00 1.75; H2 0.64 -0.56 2.45; C3 0.53 1.92 1.74; H4 1.44 2.20 2.30; C5 -0.73 2.53 2.06; H6 -0.77 3.42 2.71; C7 -1.84 1.58 2.11; H8 -2.80 1.87 2.56; C9 -1.41 0.22 2.06; H10 -1.99 -0.58 2.53; Rh(s) -0.53 -1.42 0.08; Rh(s) 0.81 0.85 0.03; Rh(s) -0.55 3.17 0.04; Rh(s) -2.00 0.88 0.04; O(l) -3.26 4.60 2.65; O(l) -0.42 6.33 2.58; C(l) -0.59 -3.06 1.43"}}, "run_times": ["a search for a fragment's layers with the learned potential PET-MAD (104 atoms): 1,546 s on 16 vCPUs (AMD EPYC).", "anneals by molecular dynamics, and relaxations with a learned potential, and not DFT (72 atoms): 79 s on one shared H100.", "relaxations with a learned potential, and not DFT (72 atoms): 1 s on one shared H100.", "rev-vdW-DF2 relaxation of a slab in our DFT code, 4 runs (72 atoms): 45 to 141 s each on 16 vCPUs (AMD EPYC).", "rev-vdW-DF2 single point on a slab in our DFT code, with a search for lower electronic states, 4 runs (72 to 82 atoms): 38 to 428 s each on 16 vCPUs (AMD EPYC, Intel Xeon).", "a search for a fragment's poses with the learned potential PET-MAD (74 atoms): 224 s on 16 vCPUs (AMD EPYC).", "a search for a step's saddles with the learned potential PET-MAD, 2 runs (74 to 82 atoms): 476 to 910 s each on 16 vCPUs (AMD EPYC).", "a search for a fragment's poses among spectators with the learned potential PET-MAD (82 atoms): 277 s on 16 vCPUs (Intel Xeon).", "rev-vdW-DF2 search for a saddle and its ends in our DFT code, with the learned potential PET-MAD choosing the steps (82 atoms): 1,028 s on 16 vCPUs (Intel Xeon).", "r²SCAN+rVV10 single point on a slab in our DFT code, with a search for lower electronic states, 2 runs (72 to 82 atoms): 355 to 563 s each on 16 vCPUs (Intel Xeon).", "optB88-vdW single point on a slab in our DFT code, with a search for lower electronic states, 2 runs (72 to 82 atoms): 57 to 73 s each on 16 vCPUs (AMD EPYC, Intel Xeon).", "RPBE single point on a slab in our DFT code, with a search for lower electronic states, 2 runs (72 to 82 atoms): 41 to 69 s each on 16 vCPUs (AMD EPYC, Intel Xeon).", "rev-vdW-DF2 force constants of an adsorbate by finite differences in our DFT code, 2 runs (82 atoms): 512 to 708 s each on 16 vCPUs (AMD EPYC, Intel Xeon)."]}